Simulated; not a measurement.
{"formula": "La2NiGaO6", "space_group": "C2/m", "property": "lattice thermal conductivity", "of": {"temperature_K": 300}, "method": {"name": "harmonic phonons by finite displacements in r²SCAN+U", "program": "Our DFT code for the forces and phonopy 4.13 for the interpolation, with our own scripts for the force constants and sums", "known_error": "In our tests of r²SCAN, 11 of 136 crystals with a measured structure had an imaginary mode, and in 7 crystals whose lowest mode was at 20i to 73i cm⁻¹, VASP's lay within 9 cm⁻¹ of it."}, "notes": ["Wavevectors q are in the reciprocal axes of the conventional cell.", "The remaining notes are on the crystal's structure and ground state.", "In our tests on oxides, the gap in r²SCAN with a U missed measured ones by 0.5 eV on average, and was about as often too wide as too narrow.", "r²SCAN+U can choose the wrong magnetic order, or give one to a crystal that really has none."], "caution": "Some of these results are doubtful; see the notes after them.", "structure": {"cell": {"a": 9.489, "b": 5.401, "c": 5.479, "beta": 123.76}, "sites": [["La", "4i", 0.253, 0, 0.7591], ["Ni", "2a", 0, 0, 0], ["Ga", "2d", 0, 0.5, 0.5], ["O", "4i", 0.2606, 0, 0.3297], ["O", "8j", 0.0393, 0.246, 0.796]], "relaxed_in": "r²SCAN+U (U = 2.4 eV on Ni)", "starting_structure": "a calculated one from the Alexandria database"}, "values": {"conductivity_W_per_m_K": null}, "ground_state": {"method": "r²SCAN+U", "program": "our DFT code", "energy_above_hull_meV_per_atom": 27, "magnetic_order": "ferromagnetic"}, "notes_on_the_results": {"notes": ["No conductivity was calculated, since the Boltzmann equation needs every phonon to be real.", "There are imaginary modes at 1 of the 6 wavevectors that were calculated. The lowest calculated mode is 34i cm⁻¹ at the zone-boundary point q = (1, 0, 0). It has 59% of its kinetic energy on La and 41% on O. O moves furthest. So the crystal would distort at 0 K, unless zero-point motion prevents it. Heat can make such a structure stable, which harmonic phonons can't show.", "The remaining notes are on the crystal's structure and ground state.", "The gap depends on the magnetic order: on the k-points of the final runs in r²SCAN+U, an order with opposed spins at +10.0 meV per Ni has a gap about 0.4 eV wider than the given order's."]}, "run_times": {"this_property": ["Our DFT code, r²SCAN+U single point, 85 runs (spin-polarised): from 23 s (10 atoms, 8×8×8 k-mesh) to 4.0 min (20 atoms, 256 k-points) on 16 vCPUs, summing to 2.8 h.", "Our DFT code, PBEsol+U single point, 6 runs (10 atoms, spin-polarised): from 11 s (48 k-points, light settings) to 57 s (384 k-points) on 4 vCPUs (Intel Xeon), summing to 2.8 min.", "Our DFT code, PBEsol+U search for the lowest filling of the orbitals, 2 runs (10 atoms, 3×3×3 k-mesh, spin-polarised, light settings): 12 to 35 s each on 4 vCPUs (Intel Xeon).", "Our DFT code, PBEsol+U relaxation (10 atoms, 162 k-points, spin-polarised, 7 steps): 22 s on 16 vCPUs (Intel Xeon).", "Our DFT code, PBEsol+U single point with band energies, 2 runs (10 atoms, 7×7×7 k-mesh, spin-polarised): 15 s (bands at 51 k-points) and 22 s (bands at 285 k-points) on 16 vCPUs (Intel Xeon).", "Our DFT code, PBEsol+U DFPT permittivity and Born charges with their ground state (10 atoms, 7×7×7 k-mesh, further k-points of its own for the field's response, spin-polarised): 2.3 min on 16 vCPUs (Intel Xeon).", "phonopy, phonon spectrum and thermal properties from given force constants (10 atoms): 5 s on 4 vCPUs (Intel Xeon).", "phonopy, phonon density of states from given force constants (10 atoms): 3 s on 4 vCPUs (Intel Xeon).", "Together these used 45 vCPU-hours."]}}